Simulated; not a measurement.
{"formula": "Sc2Mg3Pd4", "space_group": "P-3m1", "property": "orbital make-up of the electronic states", "method": {"name": "r²SCAN, with Löwdin's projections of the states", "program": "our DFT code", "known_error": "In our tests on 61 crystals, our DFT code and VASP agreed within 0.05 eV on a centre and 1 point on a share nine times in ten, but another choice of orbitals often changes a share by 10 to 60% of itself, and typically moves a centre by 0.1 eV, or by 0.3 for an early metal's d and 0.7 for a metal's p."}, "notes": ["Our DFT code projects the states on free atoms' orbitals, made orthogonal by Löwdin's method, and our own script averages over energy, so counts and shares are approximate.", "A shell's centre is the mean energy of the middle 80% of its filled states, over all its element's atoms, and its marks are the means around their 10% and 90% points. Its count includes its share of the bonds, so a formally empty shell has one too.", "Energies are from the Fermi level, and states are counted down to −12 eV, or −17 for Sc 3d. A shell may have gaps between its marks, so its centre is a mean and needn't be a level. Weight in a distant band can pull a mark far out, and the centre too.", "Densities of states are of both spins, and are converged to about 5%, except beside narrow peaks and in dips. Those at the Fermi level are averaged over about 0.1 eV, so beside a steep edge they take in its tail.", "The d shell of Sc is wide enough to take in part of the neighbours' states, so its weight in the filled states and at the Fermi level can be too high."], "caution": "Some of these results are doubtful; see the notes after them.", "values": {"filled_shells": {"Sc 3d": {"electrons_per_atom": 1.8, "centre_eV": -2.44, "lower_mark_eV": -4.6, "upper_mark_eV": -0.3}, "Pd 4d": {"electrons_per_atom": 9.4, "centre_eV": -3.5, "lower_mark_eV": -4.5, "upper_mark_eV": -2.4}}, "states_at_the_fermi_level_per_eV_per_atom": 0.54, "mean_states_per_eV_per_atom_in_ranges_from_the_fermi_level": {"−1.5 to 0 eV": 0.38, "−0.3 to 0 eV": 0.52, "0 to 0.3 eV": 0.58, "0 to 1.5 eV": 0.6}, "shares_at_the_fermi_level_percent": {"Sc 3d": 34, "Pd 4d": 15, "the rest": 51}, "states_at_the_fermi_level_per_eV_per_atom_of_its_element": {"Sc 3d": 0.82, "Pd 4d": 0.18}}, "structure": {"cell": {"a": 4.55, "c": 8.694}, "sites": [["Sc", "2d", "1/3", "2/3", 0.209], ["Mg", "1a", 0, 0, 0], ["Mg", "2d", "1/3", "2/3", 0.5767], ["Pd", "2c", 0, 0, 0.3335], ["Pd", "2d", "1/3", "2/3", 0.8897]], "relaxed_in": "r²SCAN", "starting_structure": "a calculated one from the Alexandria database"}, "ground_state": {"method": "r²SCAN", "program": "our DFT code", "energy_above_hull_meV_per_atom": 40, "magnetic_order": "none"}, "notes_on_the_results": {"notes": ["Within 1.5 eV of the Fermi level the density of states, per eV and atom and averaged over about 0.1 eV, is highest (0.77) at +0.95 eV. Within 1.5 eV of the Fermi level it is lowest (0.26) at the lower end of that range.", "The rest of the states lies in shells that aren't named, such as most elements' outer s, or in no orbital, as between the atoms. At the Fermi level it is so large that the named shells are a poor description. Most metals' empty p shells aren't projected on, so their neighbours' counts and shares take in part of that weight."]}, "run_times": {"this_property": ["Our DFT code, r²SCAN single point with density of states (9 atoms, 324 k-points, 2,312-point k-mesh for the density of states): 15 s on 16 vCPUs (AMD EPYC)."]}}